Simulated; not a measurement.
{"formula": "ZnGa2O4", "space_group": "Fd-3m", "property": "the electronic and static permittivities, Born charges and optical vibrations at Γ", "method": {"name": "the dielectric response, starting from the crystal as relaxed in HSEsol", "program": "our DFT code", "run_in": "HSEsol", "as_run": ["Our DFT code calculated the response to a field and the vibrations at Γ by perturbation theory in HSEsol, for the relaxed crystal."], "by_quantity": ["birefringence: HSEsol, of the electrons alone, at long wavelengths; in size", "refractive index: HSEsol, of the electrons alone, at long wavelengths"], "in_general": "Perturbation theory gives the electronic permittivity and, except in most magnets, the Born charges. Where it can't take the ground state's functional, another stands in. Harmonic vibrations give the ions' part. Against measurements, r²SCAN's electronic permittivity was typically 5% off (HSE06's 2%), at worst 31% high or 66% low, and the top frequency 3%. Across 120 crystals, r²SCAN's static permittivity was typically 4% off below 20, and 21% above. Our DFT code gives the electrons' response and force constants. A repeat uses VASP. Our own scripts take slopes where runs give only forces or Berry phases, impose symmetry and sum rules, find the modes, and apply Gonze and Lee's formulas."}, "notes": ["Our DFT code calculated the response to a field and the vibrations at Γ by perturbation theory in HSEsol, for the relaxed crystal."], "values": {"electronic_permittivity": 3.65, "static_permittivity": 10.1, "refractive_index": 1.911, "birefringence": 0, "lowest_optical_vibration_at_Γ_in_cm⁻¹": 137, "highest_vibration_at_Γ_without_the_longitudinal_shift_in_cm⁻¹": 732, "highest_vibration_at_Γ_with_the_longitudinal_shift_in_cm⁻¹": 732}, "structure": {"origin_choice": 2, "cell": {"a": 8.263}, "sites": [["Zn", "8a", 0.125, 0.125, 0.125], ["Ga", "16d", 0.5, 0.5, 0.5], ["O", "32e", 0.2617, 0.2617, 0.2617]], "relaxed_in": "HSEsol", "starting_structure": "a calculated one from the Materials Project"}, "notes_on_the_results": {"notes": ["Electronic permittivity ε∞, with the ions held: 3.65. Well below the gap and above the vibrations, the mean gives a refractive index of 1.911.", "Born charges in e, as means over directions: Zn +2.23, Ga +3.10 (principal values +2.83, +2.83 and +3.65), O −2.11 (principal values −2.35, −1.99 and −1.99).", "Static permittivity, with the ions free and the cell held: 10.1. Of the 6.42 that the ions add to the mean, 4.63 comes from the vibration at 407 cm⁻¹ (kinetic energy 68% O and 32% Ga) and 1.14 from that at 339 cm⁻¹ (71% Ga and 20% Zn). The lowest vibration that adds 0.1 or more is at 179 cm⁻¹ (54% Zn and 37% Ga), and adds 0.26. The polar vibrations' mean frequency, weighted by what each adds and taken over inverse squares, is 368 cm⁻¹.", "Optical vibrations at Γ, without the longitudinal shift, in cm⁻¹: 137 (×3), 179* (×3), 189 (×3), 224 (×2), 339* (×3), 339 (×3), 377 (×2), 407* (×3), 413, 433 (×3), 478 (×3), 568 (×2), 574* (×3), 626 (×3), 716, 732. Those marked * are infrared-active. The lowest one's kinetic energy is 93% Ga, and the highest one's 100% O. With the field that a long polar wave brings, the polar vibrations reach 693 cm⁻¹ at most, so the highest frequency is still the 732 of one that isn't polar."]}, "run_times": {"this_calculation": ["Our DFT code, HSEsol DFPT Γ-point phonons with their ground state (14 atoms, 4×4×4 k-mesh): 8.0 min on 16 vCPUs (Intel Xeon).", "Our DFT code, HSEsol single point (14 atoms, 16 k-points): 61 s on 16 vCPUs (Intel Xeon).", "Our DFT code, HSEsol DFPT permittivity and Born charges with their ground state (14 atoms, 16 k-points, 32-point k-mesh for the field's response in a reduced basis, 2×2×2 k-mesh for the exact exchange in that response): 12 min on 16 vCPUs (Intel Xeon).", "Together these used 5.7 vCPU-hours."]}}